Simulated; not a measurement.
{"formula": "CdScNpO6", "space_group": "P-31c", "property": "electric field gradients and quadrupole couplings", "method": {"name": "r²SCAN", "program": "dft", "known_error": "In our tests on 74 crystals, 83 quadrupole couplings of various elements lay typically 10% from the measured ones, and within 25% four times in five, though small ones can be far off."}, "notes": ["The gradients are for atoms at rest. Vzz is the tensor's principal value of largest size. A coupling is the size of eQVzz/h, for the isotope's tabulated quadrupole moment Q (Stone, IAEA, INDC(NDS)-0833, 2021). The gradients are calculated with harder PAW data than usual, which can change the gradients at elements other than Np by about a tenth.", "Spin–orbit coupling is left out, which can move the gradients at and beside Np. In our tests it moved some heavy elements' by next to nothing, and Bi's in Bi₂Se₃ by over half.", "The remaining notes are on the crystal's structure and ground state.", "Where empty 5f levels set the gap, that in r²SCAN can be far narrower than a hybrid functional's, and we haven't tested it against measurement.", "With spin–orbit coupling a gap in r²SCAN is usually too narrow, so it needn't be nearer the real one than the gap without."], "values": {"sites": {"Cd": {"Vzz_1e21_V_per_m2": 1.94, "asymmetry": 0.0}, "Sc": {"Vzz_1e21_V_per_m2": 2.85, "asymmetry": 0.0, "isotope": "45Sc", "quadrupole_coupling_size_MHz": 15.2, "highest_NQR_line_MHz": 3.25}, "Np": {"Vzz_1e21_V_per_m2": 33.7, "asymmetry": 0.0, "Vzz_axis": "along c"}, "O": {"Vzz_1e21_V_per_m2": 3.56, "asymmetry": 0.57, "isotope": "17O", "quadrupole_coupling_size_MHz": 2.2, "highest_NQR_line_MHz": 0.625}}}, "structure": {"cell": {"a": 5.508, "c": 9.25}, "sites": [["Cd", "2b", 0, 0, 0], ["Sc", "2c", "1/3", "2/3", 0.25], ["Np", "2d", "2/3", "1/3", 0.25], ["O", "12i", 0.0123, 0.3635, 0.6374]], "relaxed_in": "r²SCAN", "starting_structure": "a calculated one from the Alexandria database"}, "ground_state": {"method": "r²SCAN", "program": "dft", "energy_above_hull_meV_per_atom": 77, "magnetic_order": "none"}, "run_times": {"this_property": ["r²SCAN single point with electric field gradients (18 atoms, 196 k-points, 800 eV cutoff): 41 s on 4 vCPUs (AMD EPYC)."]}}